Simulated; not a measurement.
{"formula": "Sr2Pt3InGe4", "space_group": "P-4m2", "property": "orbital make-up of the electronic states", "method": {"name": "r²SCAN, with Löwdin's projections of the states", "program": "our DFT code", "known_error": "In our tests on 61 crystals, our DFT code and VASP agreed within 0.05 eV on a centre and 1 point on a share nine times in ten, but another choice of orbitals often changes a share by 10 to 60% of itself, and typically moves a centre by 0.1 eV, or by 0.3 for an early metal's d and 0.7 for a metal's p."}, "notes": ["Our DFT code projects the states on free atoms' orbitals, made orthogonal by Löwdin's method, and our own script averages over energy, so counts and shares are approximate.", "A shell's centre is the mean energy of the middle 80% of its filled states, over all its element's atoms, and its marks are the means around their 10% and 90% points. Its count includes its share of the bonds, so a formally empty shell has one too.", "Energies are from the Fermi level, and states are counted down to −12 eV, or −17 for In 5s, In 5p, Ge 4s and Ge 4p. A shell may have gaps between its marks, so its centre is a mean and needn't be a level. Weight in a distant band can pull a mark far out, and the centre too.", "Densities of states are of both spins, and are converged to about 5%, except beside narrow peaks and in dips. Those at the Fermi level are averaged over about 0.1 eV, so beside a steep edge they take in its tail.", "The rest of the states lies in shells that aren't named, such as most elements' outer s, or in no orbital, as between the atoms. Most metals' empty p shells aren't projected on, so their neighbours' counts and shares take in part of that weight.", "The empty d shell of Sr is projected on for the shares, and not for the counts.", "The d shell of Sr is wide enough to take in part of the neighbours' states, so its weight at the Fermi level can be too high.", "These states are calculated without spin–orbit coupling, which would split In 5p and Pt 5d."], "values": {"filled_shells": {"Pt 5d": {"electrons_per_atom": 9.1, "centre_eV": -3.61, "lower_mark_eV": -5.5, "upper_mark_eV": -1.6}, "In 5s": {"electrons_per_atom": 1.1, "centre_eV": -6.5, "lower_mark_eV": -10.4, "upper_mark_eV": -1.8}, "In 5p": {"electrons_per_atom": 2.2, "centre_eV": -4.27, "lower_mark_eV": -9.5, "upper_mark_eV": -0.9}, "Ge 4s": {"electrons_per_atom": 1.5, "centre_eV": -8.84, "lower_mark_eV": -10.9, "upper_mark_eV": -2.6}, "Ge 4p": {"electrons_per_atom": 3.0, "centre_eV": -3.4, "lower_mark_eV": -6.6, "upper_mark_eV": -0.6}}, "states_at_the_fermi_level_per_eV_per_atom": 0.37, "mean_states_per_eV_per_atom_in_ranges_from_the_fermi_level": {"−1.5 to 0 eV": 0.48, "−0.3 to 0 eV": 0.4, "0 to 0.3 eV": 0.35, "0 to 1.5 eV": 0.29}, "shares_at_the_fermi_level_percent": {"Ge 4p": 42, "Pt 5d": 22, "Sr 4d": 17, "Ge 4s": 6, "In 5p": 4, "In 5s": 1, "the rest": 8}, "states_at_the_fermi_level_per_eV_per_atom_of_its_element": {"Sr 4d": 0.31, "Pt 5d": 0.27, "In 5s": 0.027, "In 5p": 0.16, "Ge 4s": 0.055, "Ge 4p": 0.38}}, "structure": {"cell": {"a": 4.401, "c": 10.608}, "sites": [["Sr", "2g", 0, 0.5, 0.2586], ["Pt", "1a", 0, 0, 0], ["Pt", "2g", 0, 0.5, 0.6156], ["In", "1b", 0.5, 0.5, 0], ["Ge", "1c", 0.5, 0.5, 0.5], ["Ge", "1d", 0, 0, 0.5], ["Ge", "2g", 0, 0.5, 0.8508]], "relaxed_in": "r²SCAN", "starting_structure": "a calculated one from the Alexandria database"}, "ground_state": {"method": "r²SCAN", "program": "our DFT code", "energy_above_hull_meV_per_atom": 36, "magnetic_order": "none"}, "notes_on_the_results": {"notes": ["Within 1.5 eV of the Fermi level the density of states, per eV and atom and averaged over about 0.1 eV, is highest (0.55) at −0.80 eV. Within 1.5 eV of the Fermi level it is lowest (0.23) at +1.10 eV."]}, "run_times": {"this_property": ["Our DFT code, r²SCAN single point with density of states, 2 runs (10 atoms, 256 k-points, 1,575-point k-mesh for the density of states): 37 to 43 s each on 16 vCPUs (AMD EPYC).", "Of these, the runs added for the analysis of the shells (methods run: r²SCAN) used 11 vCPU-minutes.", "Of these, the runs added for the analysis of the Fermi level (methods run: r²SCAN) used 9.9 vCPU-minutes.", "A calculation may also rest on runs that weren't added for it."]}}